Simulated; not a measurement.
{"series": "Core levels after adsorption of Al(OMe)3 on the metals, nitrides and oxides that meet in selective deposition", "what_changes": "the surface", "about": "These values are gathered from the members' own records, and the series may have further members that aren't given here. A pair of members is compared in the methods that have both. The methods disagree on it if two put it in opposite orders, each by more than any stated margin, and it's otherwise too close to tell if one is within that margin. Signs are counted likewise. A percentage is null where the mean size is within the margin. Agreement between methods doesn't show that they're right.", "quantities": [{"quantity": "shift from free Al(OMe)3's Al bonded to 3 O, in eV", "methods_and_checks": ["Plane-wave PAW DFT in VASP 6.6.1, as the difference of total energies with and without a core hole, corrected on a surface for the hole's periodic images. Each functional takes the same structure, which r²SCAN+rVV10 in our DFT code relaxed, mostly from a learned potential's proposal. Each element's binding energies are tied to one measured line, so the functionals' agreement on their size shows little, and it's their changes between members that test them. The runs have a frozen core, and on our test molecules r²SCAN's 2p shifts of Al, Si, P and S were on average 6 to 7% larger than all-electron PySCF's, by up to 0.6 eV, and some metals' were off by as large a share or more. A small shift whose initial- and final-state parts nearly cancel can be off by a larger one. A member with unlike atoms of an element gives the sort that its note names. Unless the quantity names an element, that atom can be of another element from one member to the next, as the one that binds comes first. Outside metals each face has its own zero, its vacuum level, so a change of binding energy between faces includes that of their potentials, and spectra wouldn't show it as it stands. Members can differ in their site and coverage, and their own records have the known errors."], "members": [{"member": "bare Cu(111)", "note": "2p3/2 of Al in Al(OMe)3, bonded to 3 O, and to Cu of the surface; counted from free Al(OMe)3's Al bonded to 3 O; its sort is unchecked against measurements", "r²SCAN": -2.47, "RPBE": -2.52, "PBEsol": -2.33}, {"member": "hydroxylated α-Al₂O₃(0001), with 15.3 bridging OH per nm²", "note": "2p3/2 of Al in Al(OMe)3, bonded to 3 O, and to O of the surface; counted from free Al(OMe)3's Al bonded to 3 O; its sort is unchecked against measurements", "r²SCAN": -1.91, "HSE06": -1.99, "PBEsol": -1.93}, {"member": "α-cristobalite SiO₂(101) with 4.9 single silanols per nm²", "note": "2p3/2 of Al in Al(OMe)3, bonded to 3 O, and to O of the surface; counted from free Al(OMe)3's Al bonded to 3 O; its sort is unchecked against measurements", "r²SCAN": -0.58, "HSE06": -0.62, "PBEsol": -0.61}], "agreement": {"margin": 0.1, "all methods": {"on_each_member's_sign": {"agree": 3, "disagree": 0}, "on_each_pair's_order": {"agree": 3, "disagree": 0}}, "PBEsol against r²SCAN": {"on_each_member's_sign": {"agree": 3, "disagree": 0}, "on_each_pair's_order": {"agree": 3, "disagree": 0}, "mean_difference": 0.03, "mean_absolute_difference_as_percent_of_the_mean_size": 3.8, "mean_absolute_difference_in_changes_between_members_as_percent_of_their_mean_size": 9.0}, "HSE06 against r²SCAN": {"on_each_member's_sign": {"agree": 2, "disagree": 0}, "on_each_pair's_order": {"agree": 1, "disagree": 0}, "mean_difference": -0.06, "mean_absolute_difference_as_percent_of_the_mean_size": 4.8, "mean_absolute_difference_in_changes_between_members_as_percent_of_their_mean_size": 3.0}}}, {"quantity": "shift from free Al(OMe)3's O bonded to C and Al, in eV", "methods_and_checks": ["Plane-wave PAW DFT in VASP 6.6.1, as the difference of total energies with and without a core hole, corrected on a surface for the hole's periodic images. Each functional takes the same structure, which r²SCAN+rVV10 in our DFT code relaxed, mostly from a learned potential's proposal. Each element's binding energies are tied to one measured line, so the functionals' agreement on their size shows little, and it's their changes between members that test them. The runs have a frozen core, and on our test molecules r²SCAN's 2p shifts of Al, Si, P and S were on average 6 to 7% larger than all-electron PySCF's, by up to 0.6 eV, and some metals' were off by as large a share or more. A small shift whose initial- and final-state parts nearly cancel can be off by a larger one. A member with unlike atoms of an element gives the sort that its note names. Unless the quantity names an element, that atom can be of another element from one member to the next, as the one that binds comes first. Outside metals each face has its own zero, its vacuum level, so a change of binding energy between faces includes that of their potentials, and spectra wouldn't show it as it stands. Members can differ in their site and coverage, and their own records have the known errors."], "members": [{"member": "bare Cu(111)", "note": "1s of O in Al(OMe)3, bonded to C and Al, and to Cu of the surface; counted from free Al(OMe)3's O bonded to C and Al; its sort is unchecked against measurements", "r²SCAN": -1.62, "RPBE": -1.75, "PBEsol": -1.56}, {"member": "hydroxylated α-Al₂O₃(0001), with 15.3 bridging OH per nm²", "note": "1s of O in Al(OMe)3, bonded to C and Al; counted from free Al(OMe)3's O bonded to C and Al; its sort is unchecked against measurements", "r²SCAN": -1.57, "HSE06": -1.6, "PBEsol": -1.57}, {"member": "α-cristobalite SiO₂(101) with 4.9 single silanols per nm²", "note": "1s of O in Al(OMe)3, bonded to C and Al; the mean of 1 at -0.80 and 2 at -0.52 in r²SCAN; counted from free Al(OMe)3's O bonded to C and Al; its sort is unchecked against measurements", "r²SCAN": -0.61, "HSE06": -0.62, "PBEsol": -0.63}], "agreement": {"margin": 0.1, "all methods": {"on_each_member's_sign": {"agree": 3, "disagree": 0}, "on_each_pair's_order": {"agree": 2, "disagree": 0, "too_close_to_tell": 1}}, "PBEsol against r²SCAN": {"on_each_member's_sign": {"agree": 3, "disagree": 0}, "on_each_pair's_order": {"agree": 2, "disagree": 0, "too_close_to_tell": 1}, "mean_difference": 0.0133, "mean_absolute_difference_as_percent_of_the_mean_size": 2.1, "mean_absolute_difference_in_changes_between_members_as_percent_of_their_mean_size": 7.9}, "HSE06 against r²SCAN": {"on_each_member's_sign": {"agree": 2, "disagree": 0}, "on_each_pair's_order": {"agree": 1, "disagree": 0}, "mean_difference": -0.02, "mean_absolute_difference_as_percent_of_the_mean_size": 1.8, "mean_absolute_difference_in_changes_between_members_as_percent_of_their_mean_size": 2.1}}}, {"quantity": "shift from free Al(OMe)3's C bonded to 3 H and O, in eV", "methods_and_checks": ["Plane-wave PAW DFT in VASP 6.6.1, as the difference of total energies with and without a core hole, corrected on a surface for the hole's periodic images. Each functional takes the same structure, which r²SCAN+rVV10 in our DFT code relaxed, mostly from a learned potential's proposal. Each element's binding energies are tied to one measured line, so the functionals' agreement on their size shows little, and it's their changes between members that test them. The runs have a frozen core, and on our test molecules r²SCAN's 2p shifts of Al, Si, P and S were on average 6 to 7% larger than all-electron PySCF's, by up to 0.6 eV, and some metals' were off by as large a share or more. A small shift whose initial- and final-state parts nearly cancel can be off by a larger one. A member with unlike atoms of an element gives the sort that its note names. Unless the quantity names an element, that atom can be of another element from one member to the next, as the one that binds comes first. Outside metals each face has its own zero, its vacuum level, so a change of binding energy between faces includes that of their potentials, and spectra wouldn't show it as it stands. Members can differ in their site and coverage, and their own records have the known errors."], "members": [{"member": "bare Cu(111)", "note": "1s of C in Al(OMe)3, bonded to 3 H and O; the mean of 1 at -1.60 and 2 at -1.58 in r²SCAN; counted from free Al(OMe)3's C bonded to 3 H and O; its sort is unchecked against measurements", "r²SCAN": -1.59, "RPBE": -1.73, "PBEsol": -1.6}, {"member": "hydroxylated α-Al₂O₃(0001), with 15.3 bridging OH per nm²", "note": "1s of C in Al(OMe)3, bonded to 3 H and O; counted from free Al(OMe)3's C bonded to 3 H and O; its sort is unchecked against measurements", "r²SCAN": -1.17, "HSE06": -1.19, "PBEsol": -1.19}, {"member": "α-cristobalite SiO₂(101) with 4.9 single silanols per nm²", "note": "1s of C in Al(OMe)3, bonded to 3 H and O; counted from free Al(OMe)3's C bonded to 3 H and O; its sort is unchecked against measurements", "r²SCAN": -0.39, "HSE06": -0.4, "PBEsol": -0.42}], "agreement": {"margin": 0.1, "all methods": {"on_each_member's_sign": {"agree": 3, "disagree": 0}, "on_each_pair's_order": {"agree": 3, "disagree": 0}}, "PBEsol against r²SCAN": {"on_each_member's_sign": {"agree": 3, "disagree": 0}, "on_each_pair's_order": {"agree": 3, "disagree": 0}, "mean_difference": -0.02, "mean_absolute_difference_as_percent_of_the_mean_size": 1.9, "mean_absolute_difference_in_changes_between_members_as_percent_of_their_mean_size": 1.7}, "HSE06 against r²SCAN": {"on_each_member's_sign": {"agree": 2, "disagree": 0}, "on_each_pair's_order": {"agree": 1, "disagree": 0}, "mean_difference": -0.015, "mean_absolute_difference_as_percent_of_the_mean_size": 1.9, "mean_absolute_difference_in_changes_between_members_as_percent_of_their_mean_size": 1.3}}}, {"quantity": "shift from the substrate's own line, of a surface atom that the species has changed, in eV", "methods_and_checks": ["Plane-wave PAW DFT in VASP 6.6.1, as the difference of total energies with and without a core hole, corrected on a surface for the hole's periodic images. Each functional takes the same structure, which r²SCAN+rVV10 in our DFT code relaxed, mostly from a learned potential's proposal. Each element's binding energies are tied to one measured line, so the functionals' agreement on their size shows little, and it's their changes between members that test them. The runs have a frozen core, and on our test molecules r²SCAN's 2p shifts of Al, Si, P and S were on average 6 to 7% larger than all-electron PySCF's, by up to 0.6 eV, and some metals' were off by as large a share or more. A small shift whose initial- and final-state parts nearly cancel can be off by a larger one. A member with unlike atoms of an element gives the sort that its note names. Unless the quantity names an element, that atom can be of another element from one member to the next, as the one that binds comes first. Outside metals each face has its own zero, its vacuum level, so a change of binding energy between faces includes that of their potentials, and spectra wouldn't show it as it stands. Members can differ in their site and coverage, and their own records have the known errors."], "members": [{"member": "bare Cu(111)", "note": "2p3/2 of surface Cu bonded to 9 Cu, and to O of the species; its sort is unchecked against measurements", "r²SCAN": -0.36, "RPBE": -0.35, "PBEsol": -0.35}, {"member": "hydroxylated α-Al₂O₃(0001), with 15.3 bridging OH per nm²", "note": "1s of surface O bonded to H and 2 Al, and to Al of the species; its sort is unchecked against measurements", "r²SCAN": 2.58, "HSE06": 2.59, "PBEsol": 2.42}, {"member": "α-cristobalite SiO₂(101) with 4.9 single silanols per nm²", "note": "1s of surface O bonded to H and Si, and to Al of the species; its sort is unchecked against measurements", "r²SCAN": 2.04, "HSE06": 2.06, "PBEsol": 1.95}], "agreement": {"margin": 0.1, "all methods": {"on_each_member's_sign": {"agree": 3, "disagree": 0}, "on_each_pair's_order": {"agree": 3, "disagree": 0}}, "PBEsol against r²SCAN": {"on_each_member's_sign": {"agree": 3, "disagree": 0}, "on_each_pair's_order": {"agree": 3, "disagree": 0}, "mean_difference": -0.08, "mean_absolute_difference_as_percent_of_the_mean_size": 5.2, "mean_absolute_difference_in_changes_between_members_as_percent_of_their_mean_size": 5.8}, "HSE06 against r²SCAN": {"on_each_member's_sign": {"agree": 2, "disagree": 0}, "on_each_pair's_order": {"agree": 1, "disagree": 0}, "mean_difference": 0.015, "mean_absolute_difference_as_percent_of_the_mean_size": 0.6, "mean_absolute_difference_in_changes_between_members_as_percent_of_their_mean_size": 1.9}}}, {"quantity": "Al 2p3/2 binding energy from the clean face's vacuum level, in eV", "methods_and_checks": ["Plane-wave PAW DFT in VASP 6.6.1, as the difference of total energies with and without a core hole, corrected on a surface for the hole's periodic images. Each functional takes the same structure, which r²SCAN+rVV10 in our DFT code relaxed, mostly from a learned potential's proposal. Each element's binding energies are tied to one measured line, so the functionals' agreement on their size shows little, and it's their changes between members that test them. The runs have a frozen core, and on our test molecules r²SCAN's 2p shifts of Al, Si, P and S were on average 6 to 7% larger than all-electron PySCF's, by up to 0.6 eV, and some metals' were off by as large a share or more. A small shift whose initial- and final-state parts nearly cancel can be off by a larger one. A member with unlike atoms of an element gives the sort that its note names. Unless the quantity names an element, that atom can be of another element from one member to the next, as the one that binds comes first. Outside metals each face has its own zero, its vacuum level, so a change of binding energy between faces includes that of their potentials, and spectra wouldn't show it as it stands. Members can differ in their site and coverage, and their own records have the known errors."], "members": [{"member": "hydroxylated α-Al₂O₃(0001), with 15.3 bridging OH per nm²", "note": "2p3/2 of Al in Al(OMe)3, bonded to 3 O, and to O of the surface; its sort is unchecked against measurements", "r²SCAN": 78.34, "HSE06": 78.28, "PBEsol": 78.19}, {"member": "α-cristobalite SiO₂(101) with 4.9 single silanols per nm²", "note": "2p3/2 of Al in Al(OMe)3, bonded to 3 O, and to O of the surface; its sort is unchecked against measurements", "r²SCAN": 79.67, "HSE06": 79.65, "PBEsol": 79.5}], "agreement": {"margin": 0.1, "all methods": {"on_each_member's_sign": {"agree": 2, "disagree": 0}, "on_each_pair's_order": {"agree": 1, "disagree": 0}}, "HSE06 against r²SCAN": {"on_each_member's_sign": {"agree": 2, "disagree": 0}, "on_each_pair's_order": {"agree": 1, "disagree": 0}, "mean_difference": -0.04, "mean_absolute_difference_as_percent_of_the_mean_size": 0.1, "mean_absolute_difference_in_changes_between_members_as_percent_of_their_mean_size": 3.0}, "PBEsol against r²SCAN": {"on_each_member's_sign": {"agree": 2, "disagree": 0}, "on_each_pair's_order": {"agree": 1, "disagree": 0}, "mean_difference": -0.16, "mean_absolute_difference_as_percent_of_the_mean_size": 0.2, "mean_absolute_difference_in_changes_between_members_as_percent_of_their_mean_size": 1.5}}}, {"quantity": "O 1s binding energy from the clean face's vacuum level, in eV", "methods_and_checks": ["Plane-wave PAW DFT in VASP 6.6.1, as the difference of total energies with and without a core hole, corrected on a surface for the hole's periodic images. Each functional takes the same structure, which r²SCAN+rVV10 in our DFT code relaxed, mostly from a learned potential's proposal. Each element's binding energies are tied to one measured line, so the functionals' agreement on their size shows little, and it's their changes between members that test them. The runs have a frozen core, and on our test molecules r²SCAN's 2p shifts of Al, Si, P and S were on average 6 to 7% larger than all-electron PySCF's, by up to 0.6 eV, and some metals' were off by as large a share or more. A small shift whose initial- and final-state parts nearly cancel can be off by a larger one. A member with unlike atoms of an element gives the sort that its note names. Unless the quantity names an element, that atom can be of another element from one member to the next, as the one that binds comes first. Outside metals each face has its own zero, its vacuum level, so a change of binding energy between faces includes that of their potentials, and spectra wouldn't show it as it stands. Members can differ in their site and coverage, and their own records have the known errors."], "members": [{"member": "hydroxylated α-Al₂O₃(0001), with 15.3 bridging OH per nm²", "note": "1s of O in Al(OMe)3, bonded to C and Al; its sort is unchecked against measurements", "r²SCAN": 536.01, "HSE06": 535.95, "PBEsol": 536.12}, {"member": "α-cristobalite SiO₂(101) with 4.9 single silanols per nm²", "note": "1s of O in Al(OMe)3, bonded to C and Al; the mean of 1 at 536.78 and 2 at 537.05 in r²SCAN; its sort is unchecked against measurements", "r²SCAN": 536.96, "HSE06": 536.92, "PBEsol": 537.06}], "agreement": {"margin": 0.1, "all methods": {"on_each_member's_sign": {"agree": 2, "disagree": 0}, "on_each_pair's_order": {"agree": 1, "disagree": 0}}, "HSE06 against r²SCAN": {"on_each_member's_sign": {"agree": 2, "disagree": 0}, "on_each_pair's_order": {"agree": 1, "disagree": 0}, "mean_difference": -0.05, "mean_absolute_difference_as_percent_of_the_mean_size": 0.0, "mean_absolute_difference_in_changes_between_members_as_percent_of_their_mean_size": 2.1}, "PBEsol against r²SCAN": {"on_each_member's_sign": {"agree": 2, "disagree": 0}, "on_each_pair's_order": {"agree": 1, "disagree": 0}, "mean_difference": 0.105, "mean_absolute_difference_as_percent_of_the_mean_size": 0.0, "mean_absolute_difference_in_changes_between_members_as_percent_of_their_mean_size": 1.1}}}, {"quantity": "C 1s binding energy from the clean face's vacuum level, in eV", "methods_and_checks": ["Plane-wave PAW DFT in VASP 6.6.1, as the difference of total energies with and without a core hole, corrected on a surface for the hole's periodic images. Each functional takes the same structure, which r²SCAN+rVV10 in our DFT code relaxed, mostly from a learned potential's proposal. Each element's binding energies are tied to one measured line, so the functionals' agreement on their size shows little, and it's their changes between members that test them. The runs have a frozen core, and on our test molecules r²SCAN's 2p shifts of Al, Si, P and S were on average 6 to 7% larger than all-electron PySCF's, by up to 0.6 eV, and some metals' were off by as large a share or more. A small shift whose initial- and final-state parts nearly cancel can be off by a larger one. A member with unlike atoms of an element gives the sort that its note names. Unless the quantity names an element, that atom can be of another element from one member to the next, as the one that binds comes first. Outside metals each face has its own zero, its vacuum level, so a change of binding energy between faces includes that of their potentials, and spectra wouldn't show it as it stands. Members can differ in their site and coverage, and their own records have the known errors."], "members": [{"member": "hydroxylated α-Al₂O₃(0001), with 15.3 bridging OH per nm²", "note": "1s of C in Al(OMe)3, bonded to 3 H and O; its sort is unchecked against measurements", "r²SCAN": 291.02, "HSE06": 291.02, "PBEsol": 290.97}, {"member": "α-cristobalite SiO₂(101) with 4.9 single silanols per nm²", "note": "1s of C in Al(OMe)3, bonded to 3 H and O; its sort is unchecked against measurements", "r²SCAN": 291.8, "HSE06": 291.81, "PBEsol": 291.74}], "agreement": {"margin": 0.1, "all methods": {"on_each_member's_sign": {"agree": 2, "disagree": 0}, "on_each_pair's_order": {"agree": 1, "disagree": 0}}, "HSE06 against r²SCAN": {"on_each_member's_sign": {"agree": 2, "disagree": 0}, "on_each_pair's_order": {"agree": 1, "disagree": 0}, "mean_difference": 0.005, "mean_absolute_difference_as_percent_of_the_mean_size": 0.0, "mean_absolute_difference_in_changes_between_members_as_percent_of_their_mean_size": 1.3}, "PBEsol against r²SCAN": {"on_each_member's_sign": {"agree": 2, "disagree": 0}, "on_each_pair's_order": {"agree": 1, "disagree": 0}, "mean_difference": -0.055, "mean_absolute_difference_as_percent_of_the_mean_size": 0.0, "mean_absolute_difference_in_changes_between_members_as_percent_of_their_mean_size": 1.3}}}]}